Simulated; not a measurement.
{"formula": "ZrO2", "space_group": "P2_1/c", "property": "a dopant's or impurity's charge states, levels and formation energy", "of": {"defect": "interstitial Pd"}, "series": ["Guests between the atoms in ZrO2 (P2_1/c)", "Pd between the atoms in different crystals"], "results": {"r²SCAN": {"method": {"name": "r²SCAN supercell at one k-point, searched from several starting structures in PBEsol, corrected for its size, and set against HSE06's band edges, with the energies of the states that are stable or nearly so from a larger supercell of 144 atoms", "program": "VASP 6.6.1 for the supercells and the alignment of the band edges, and our DFT code for the host's permittivities, gap in HSE06 and competing phases, with our own scripts for the search, the relaxations and the size correction", "known_error": "As it's run here, against 10 measured levels of interstitials (all in Si or Ge), this method was 0.08 eV off on average, or 7% of the gap (18% at worst), where guessing mid-gap is 27% off. Any that it didn't find in the gap (2) count as at its edge. That passed our mark. As it's run here, against 33 measured levels of 4d and 5d metals on a site (21 in Si or Ge), this method was 0.18 eV off on average, or 14% of the gap (35% at worst), and mostly too high, where guessing mid-gap is 26% off. Any that it didn't find in the gap (5) count as at its edge. That passed our mark. The tests of the method as it's run here weren't blind: the calculation, and our rules for which values count, were refined after results on those cases had been seen, though nothing was fitted to them. Formation energies were checked only for 8 interstitial 3d metals in Si, and were 0.43 eV (16%) from measured ones on average, and mostly too low.", "formation_energies": "They are VASP's, all lowered by 0.09 eV, which is our DFT code's difference from it on single points at a charge of +2, each with its own elements. That is because VASP's PAW files here are lighter."}, "values": {"host_band_gap_in_HSE06_eV": 5.21, "stable_charges": [4, 3, 2, 0], "further_charges_may_be_stable": true, "transition_levels": [{"charges": "+4/+3", "above_valence_band_eV": 0.46, "below_conduction_band_eV": 4.75}, {"charges": "+3/+2", "above_valence_band_eV": 0.54, "below_conduction_band_eV": 4.67}, {"charges": "+2/0", "above_valence_band_eV": 3.01, "below_conduction_band_eV": 2.2}], "formation_energy_with_fermi_level_at_valence_band_top_eV": {"+4": -3.11, "+3": -2.66, "+2": -2.12, "+1": 0.92, "0": 3.9}, "formation_energy_with_fermi_level_in_mid_gap_eV": 3.09, "growth_for_these_energies": {"favours_the_defect": "most", "chemical_potentials_from_elements_at_0_K_eV": {"Pd": 0.0}, "in_equilibrium_with": ["elemental Pd"]}, "unpaired_electrons": {"+4": 0, "+3": 1, "+2": 0, "0": 0}, "capture_of_a_carrier": {"charge_before": 0, "captures": "hole", "zero_phonon_line_eV": 2.98, "relaxation_energy_eV": 1.38, "mean_phonon_energy_meV": null, "huang_rhys_factor": null, "classical_barrier_to_nonradiative_capture_eV": null, "emission_peak_if_radiative_eV": 1.6, "emission_width_at_300_K_eV": null}}, "bader_charges": {"method": "Bader's partition of r²SCAN's density in our DFT code, on VASP's structures and spins, in units of e. They are usually much smaller than formal charges.", "by_the_cell's_charge": {"+4": {"guest": 1.34, "nearest_neighbours": [{"element": "O", "count": 6, "mean_charge": -1.16, "in_the_perfect_crystal": -1.33}]}, "+3": {"guest": 1.06, "nearest_neighbours": [{"element": "O", "count": 4, "mean_charge": -1.18, "in_the_perfect_crystal": -1.32}]}, "+2": {"guest": 0.78, "nearest_neighbours": [{"element": "O", "count": 4, "mean_charge": -1.21, "in_the_perfect_crystal": -1.32}]}, "0": {"guest": 0.08, "nearest_neighbours": [{"element": "O", "count": 3, "mean_charge": -1.28, "in_the_perfect_crystal": -1.33}]}}}, "second_code": {"method": "Our DFT code repeated the stable states in r²SCAN as single points on VASP's structures and spins, with its own PAW files and its own energies of the elements. It then searched each for a lower electronic state, with the spin free and the atoms held. The structures, the band edges, any change in a larger supercell and any hydrogen-like estimate are taken from the first calculation, so those aren't checked.", "levels_above_valence_band": {"(+4/+3)": {"VASP_eV": 0.46, "dft_eV": 0.5, "difference_as_percent_of_the_gap": 0.8}, "(+3/+2)": {"VASP_eV": 0.54, "dft_eV": 0.55, "difference_as_percent_of_the_gap": 0.2}, "(+2/0)": {"VASP_eV": 3.01, "dft_eV": 3.02, "difference_as_percent_of_the_gap": 0.1}}, "formation_energy_from_the_elements_in_mid_gap": {"VASP_eV": 3.18, "dft_eV": 3.09, "difference_as_percent": -2.8}, "search_by_charge": {"+4": "It found no state more than 0.05 eV lower.", "+3": "It found no state more than 0.05 eV lower.", "+2": "It found no state more than 0.05 eV lower.", "0": "It found no state more than 0.05 eV lower."}}, "g0w0": {"method": "Our DFT code ran G₀W₀ from r²SCAN, without spin–orbit coupling, on the host's own cell, with a k-mesh of 3×3×3, and on the defect's closed shells, with the supercell's 72 sites and one k-point. A closed shell's quasiparticle gives the level with the atoms held, and our own code corrects that for the cell's size, taking its charge as a point. VASP's energy of the relaxation that follows is added where an electron leaves, and subtracted where one arrives. A level that takes several electrons at once is the mean of its steps. These levels weren't converged in the cell's size or checked against measurements, and a d or f level can depend strongly on the functional from which G₀W₀ starts.", "host's_gap_eV": 5.5, "levels": {"(+4/+3)": {"r²SCAN's_level_as_percent_of_HSE06's_gap": 9, "G₀W₀'s_level_above_its_valence_band_eV": 0.34, "as_percent_of_its_gap": 6, "steps": [{"from_charge": 4, "to_charge": 3, "G₀W₀'s_level_with_the_atoms_held_eV": 1.97, "r²SCAN's_relaxation_energy_eV": 1.68, "change_in_a_larger_supercell_eV": 0.05}]}, "(+3/+2)": {"r²SCAN's_level_as_percent_of_HSE06's_gap": 10, "G₀W₀'s_level_above_its_valence_band_eV": 0.06, "as_percent_of_its_gap": 1, "steps": [{"from_charge": 2, "to_charge": 3, "G₀W₀'s_level_with_the_atoms_held_eV": -0.35, "r²SCAN's_relaxation_energy_eV": 0.42, "change_in_a_larger_supercell_eV": -0.01}]}, "(+2/0)": {"r²SCAN's_level_as_percent_of_HSE06's_gap": 58, "G₀W₀'s_level_above_its_valence_band_eV": 2.98, "as_percent_of_its_gap": 54, "steps": [{"from_charge": 2, "to_charge": 1, "G₀W₀'s_level_with_the_atoms_held_eV": 4.14, "r²SCAN's_relaxation_energy_eV": 1.23, "change_in_a_larger_supercell_eV": 0.04}, {"from_charge": 0, "to_charge": 1, "G₀W₀'s_level_with_the_atoms_held_eV": 1.66, "r²SCAN's_relaxation_energy_eV": 1.38, "change_in_a_larger_supercell_eV": -0.02}]}}}}, "HSE06": {"method": {"name": "HSE06 supercell at one k-point, with the atoms relaxed from where r²SCAN left them after a search in PBEsol, and corrected for its size, with r²SCAN's changes of energy in a larger supercell of 144 atoms", "program": "Our DFT code, after the semilocal runs in VASP 6.6.1, with our own scripts for the search, the relaxations and the size correction", "known_error": "As it's run here, against 9 measured levels of interstitials (all in Si or Ge), this method was 0.13 eV off on average, or 12% of the gap (28% at worst), where guessing mid-gap is 26% off. Any that it didn't find in the gap (2) count as at its edge. That missed our pass mark, since it lacked over a fifth of the levels. It gave no value for 1 more. As it's run here, against 33 measured levels of 4d and 5d metals on a site (21 in Si or Ge), this method was 0.12 eV off on average, or 10% of the gap (32% at worst), and mostly too high, where guessing mid-gap is 26% off. Any that it didn't find in the gap (6) count as at its edge. That passed our mark. The tests of the method as it's run here weren't blind: the calculation, and our rules for which values count, were refined after results on those cases had been seen, though nothing was fitted to them."}, "values": {"host_band_gap_eV": 5.29, "stable_charges": [4, 2, 1, 0], "further_charges_may_be_stable": true, "transition_levels": [{"charges": "+4/+2", "above_valence_band_eV": 0.36, "below_conduction_band_eV": 4.92}, {"charges": "+2/+1", "above_valence_band_eV": 3.09, "below_conduction_band_eV": 2.2}, {"charges": "+1/0", "above_valence_band_eV": 3.12, "below_conduction_band_eV": 2.17}], "capture_of_a_carrier": {"charge_before": 1, "captures": "hole", "zero_phonon_line_eV": 3.09, "relaxation_energy_eV": 1.34, "mean_phonon_energy_meV": 62, "huang_rhys_factor": 21.7, "classical_barrier_to_nonradiative_capture_eV": 0.57, "emission_peak_if_radiative_eV": 1.74, "emission_width_at_300_K_eV": 0.74}}}, "DD-RSH-CAM": {"method": {"name": "DD-RSH-CAM supercell at one k-point, with the atoms relaxed from where r²SCAN left them after a search in PBEsol, and corrected for its size, with r²SCAN's changes of energy in a larger supercell of 144 atoms", "program": "Our DFT code, after the semilocal runs in VASP 6.6.1, with our own scripts for the search, the relaxations and the size correction", "known_error": "As it's run here, against 9 measured levels of interstitials (all in Si or Ge), this method was 0.23 eV off on average, or 20% of the gap (54% at worst), and mostly too high, where guessing mid-gap is 26% off. Any that it didn't find in the gap (2) count as at its edge. That missed our pass mark, since it lacked over a fifth of the levels. It gave no value for 1 more. As it's run here, against 31 measured levels of 4d and 5d metals on a site (21 in Si or Ge), this method was 0.17 eV off on average, or 13% of the gap (32% at worst), and mostly too high, where guessing mid-gap is 25% off. Any that it didn't find in the gap (6) count as at its edge. That passed our mark. It gave no value for 2 more. The tests of the method as it's run here weren't blind: the calculation, and our rules for which values count, were refined after results on those cases had been seen, though nothing was fitted to them."}, "values": {"host_band_gap_eV": 6.33, "stable_charges": [4, 2, 1, 0], "further_charges_may_be_stable": true, "transition_levels": [{"charges": "+4/+2", "above_valence_band_eV": 0.89, "below_conduction_band_eV": 5.44}, {"charges": "+2/+1", "above_valence_band_eV": 3.61, "below_conduction_band_eV": 2.72}, {"charges": "+1/0", "above_valence_band_eV": 4.0, "below_conduction_band_eV": 2.32}], "capture_of_a_carrier": {"charge_before": 1, "captures": "hole", "zero_phonon_line_eV": 3.61, "relaxation_energy_eV": 1.42, "mean_phonon_energy_meV": 64, "huang_rhys_factor": 22.2, "classical_barrier_to_nonradiative_capture_eV": 0.84, "emission_peak_if_radiative_eV": 2.19, "emission_width_at_300_K_eV": 0.77}}}}, "agreement": "The functionals r²SCAN, HSE06 and DD-RSH-CAM agree that this defect can turn positive (a donor level), but not on its charges: in r²SCAN it is stable at a charge of +4, +3, +2 and 0; in HSE06 and DD-RSH-CAM at +4, +2, +1 and 0. A level counts here however deep it is, and needn't dope the crystal. Further charges may be stable in each. Of the levels that can be compared, (+4/+2) differs most: HSE06 and DD-RSH-CAM put it 7% and 14% of the way up their gaps, and differ by 7% of the gap. These results aren't independent: the hybrids start from r²SCAN's structures and spins, or from each other's, and try no other charge, and r²SCAN takes HSE06's band edges.", "formation_energy_from_the_elements_in_mid_gap": {"about": "The guest comes from its element at 0 K, and any atom that it replaces returns to its own, so no compound limits their chemical potentials. The Fermi level is in the middle of HSE06's gap, and each method has its own lowest charge there. The elements have r²SCAN's structures and magnetic orders in each method, but for weak moments and moves worth under 0.05 eV, and any change that r²SCAN found in a larger supercell is added in each. Unless it's noted otherwise, the r²SCAN and rev-vdW-DF2 values are VASP's, shifted by our DFT code's difference from it on single points in r²SCAN. The HSE06 value comes from the same code and supercells as its levels, with no dispersion forces. The rev-vdW-DF2 value comes from single points in VASP on r²SCAN's structures and spins, at each charge within 0.5 eV of the lowest in r²SCAN. HSE06's and rev-vdW-DF2's formation energies haven't been checked against measurements. HSE06's value rests on elemental Pd, and a hybrid is poorly suited to a metal with partly filled d bands.", "r²SCAN": {"program": "VASP, shifted towards our DFT code", "charge": 2, "energy_eV": 3.09}, "HSE06": {"program": "our DFT code", "charge": 2, "energy_eV": 2.81, "by_charge_with_fermi_level_at_valence_band_top_eV": {"+4": -3.2, "+2": -2.48, "+1": 0.61, "0": 3.73}}, "rev-vdW-DF2": {"program": "VASP, shifted towards our DFT code", "charge": 2, "energy_eV": 3.22}, "agreement": {"on_the_sign": "they agree", "spread_eV": 0.41, "spread_as_percent_of_the_mean_size": 13}}, "explaining_quantities": {"about": "These are for the first supercell, and the charges that came out stable, except those whose energy is only an estimate. Each functional relaxes from the last one's structure, and stops once it's predicted to gain under 8 meV more (16 in r²SCAN, after its first step), so distances may be a few hundredths of an Å off its own minimum, or still the last one's. One k-point can split bonds that should be equal, by as much as 6% for a soft centre in a narrow gap, and so a splitting of that size doesn't show a real distortion. A guest's move off its site may be false too. Orbitals are Kohn–Sham ones at the supercell's one k-point, which misses the band edges, and count from that functional's own valence-band top with no correction for the cell's charge, so they aren't transition levels. The nearest atoms needn't all be bonded.", "host_band_edges_on_r²SCAN's_structure_with_the_mean_potentials_aligned": {"r²SCAN": {"valence_band_top_eV": 0.0, "conduction_band_bottom_eV": 4.15}, "HSE06": {"valence_band_top_eV": -0.7, "conduction_band_bottom_eV": 4.51}}, "host_static_permittivity_in_r²SCAN_principal_values": [16.5, 21.0, 22.8], "r²SCAN": {"moments_and_shares": "within VASP's atomic spheres", "by_charge": {"+4": {"nearest_atoms_Å": {"O": [1.97, 1.97, 1.99, 1.99, 2.1, 2.1]}, "largest_move_of_a_host_atom_Å": 0.57, "the_cell's_moment_μB": 0, "highest_filled_orbital": {"eV": -0.14, "percent_on_the_guest": 3}, "lowest_empty_orbital": {"eV": 1.35, "percent_on_the_guest": 50}}, "+3": {"nearest_atoms_Å": {"O": [1.98, 1.99, 1.99, 1.99]}, "largest_move_of_a_host_atom_Å": 0.37, "the_cell's_moment_μB": 1, "moment_on_the_guest_μB": 0.53, "highest_filled_orbital": {"eV": -0.07, "percent_on_the_guest": 15}, "lowest_empty_orbital": {"eV": 0.46, "percent_on_the_guest": 56}}, "+2": {"no_atom_moved_in_this_functional": true, "nearest_atoms_Å": {"O": [1.99, 1.99, 2.0, 2.0]}, "largest_move_of_a_host_atom_Å": 0.32, "the_cell's_moment_μB": 0, "highest_filled_orbital": {"eV": 0.17, "percent_on_the_guest": 51}, "lowest_empty_orbital": {"eV": 3.1, "percent_on_the_guest": 56}}, "0": {"nearest_atoms_Å": {"O": [2.06, 2.14, 2.19, 2.51]}, "largest_move_of_a_host_atom_Å": 0.37, "the_cell's_moment_μB": 0, "highest_filled_orbital": {"eV": 1.6, "percent_on_the_guest": 62}, "lowest_empty_orbital": {"eV": 4.27, "percent_on_the_guest": 8}}}}, "HSE06": {"moments_and_shares": "Hirshfeld's and Voronoi's, in our DFT code", "by_charge": {"+4": {"nearest_atoms_Å": {"O": [1.95, 1.95, 1.97, 1.97, 2.06, 2.07]}, "largest_move_of_a_host_atom_Å": 0.62, "the_cell's_moment_μB": 0, "highest_filled_orbital": {"eV": -0.15, "percent_on_the_guest": 1}, "lowest_empty_orbital": {"eV": 2.77, "percent_on_the_guest": 43}}, "+2": {"nearest_atoms_Å": {"O": [1.98, 1.98, 1.98, 1.98]}, "largest_move_of_a_host_atom_Å": 0.32, "the_cell's_moment_μB": 0, "highest_filled_orbital": {"eV": 0.1, "percent_on_the_guest": 45}, "lowest_empty_orbital": {"eV": 4.62, "percent_on_the_guest": 47}}, "+1": {"nearest_atoms_Å": {"O": [2.12, 2.12, 2.13, 2.13], "Zr": [2.55, 2.55]}, "largest_move_of_a_host_atom_Å": 0.28, "the_cell's_moment_μB": 1, "moment_on_the_guest_μB": 0.65, "highest_filled_orbital": {"eV": 2.05, "percent_on_the_guest": 46}, "lowest_empty_orbital": {"eV": 5.01, "percent_on_the_guest": 53}}, "0": {"nearest_atoms_Å": {"O": [2.06, 2.15, 2.18, 2.52]}, "largest_move_of_a_host_atom_Å": 0.36, "the_cell's_moment_μB": 0, "highest_filled_orbital": {"eV": 1.77, "percent_on_the_guest": 53}, "lowest_empty_orbital": {"eV": 5.39, "percent_on_the_guest": 6}}}}, "DD-RSH-CAM": {"moments_and_shares": "Hirshfeld's and Voronoi's, in our DFT code", "by_charge": {"+4": {"nearest_atoms_Å": {"O": [1.95, 1.95, 1.95, 1.95, 2.04, 2.05]}, "largest_move_of_a_host_atom_Å": 0.66, "the_cell's_moment_μB": 0, "highest_filled_orbital": {"eV": -0.14, "percent_on_the_guest": 1}, "lowest_empty_orbital": {"eV": 4.01, "percent_on_the_guest": 43}}, "+2": {"nearest_atoms_Å": {"O": [1.97, 1.97, 1.98, 1.98]}, "largest_move_of_a_host_atom_Å": 0.32, "the_cell's_moment_μB": 0, "highest_filled_orbital": {"eV": -0.05, "percent_on_the_guest": 24}, "lowest_empty_orbital": {"eV": 5.85, "percent_on_the_guest": 45}}, "+1": {"nearest_atoms_Å": {"O": [2.1, 2.1, 2.13, 2.13], "Zr": [2.54, 2.54]}, "largest_move_of_a_host_atom_Å": 0.27, "the_cell's_moment_μB": 1, "moment_on_the_guest_μB": 0.69, "highest_filled_orbital": {"eV": 1.88, "percent_on_the_guest": 42}, "lowest_empty_orbital": {"eV": 6.29, "percent_on_the_guest": 6}}, "0": {"nearest_atoms_Å": {"O": [2.08, 2.17, 2.18, 2.51], "Zr": [2.6]}, "largest_move_of_a_host_atom_Å": 0.39, "the_cell's_moment_μB": 0, "highest_filled_orbital": {"eV": 1.92, "percent_on_the_guest": 54}, "lowest_empty_orbital": {"eV": 6.41, "percent_on_the_guest": 7}}}}}, "structure": {"host": {"relaxed_in": "r²SCAN", "relaxed_by": "our DFT code", "cell": {"a": 5.153, "b": 5.225, "c": 5.33, "beta": 99.41}, "sites": [["Zr", "4e", 0.2239, 0.0421, 0.2903], ["O", "4e", 0.0504, 0.7427, 0.5221], ["O", "4e", 0.4311, 0.167, 0.6554]], "starting_structure": "a measured one from the Crystallography Open Database"}, "defect_in_r²SCAN": {"supercell_vectors_Å": [[6.014, -5.225, -5.27], [6.014, 5.225, -5.27], [3.43, 0.0, 10.51]], "the_16_nearest_atoms_from_the_guest_by_charge_Å": {"+4": [["O", 0.04, 0.85, 1.78], ["O", -0.04, -0.85, -1.78], ["O", -0.56, -1.7, 0.87], ["O", 0.56, 1.7, -0.87], ["O", -1.86, 0.98, 0.0], ["O", 1.86, -0.98, 0.0], ["Zr", 1.95, 0.27, -1.77], ["Zr", -1.95, -0.27, 1.77], ["Zr", 1.34, 2.5, 1.12], ["Zr", -1.34, -2.51, -1.13], ["O", 2.88, 1.31, 0.06], ["O", -2.89, -1.32, -0.06], ["Zr", 1.28, -2.85, 1.15], ["Zr", -1.28, 2.85, -1.15], ["O", 1.89, -1.36, 2.57], ["O", -1.9, 1.36, -2.57]], "+3": [["O", -0.06, -0.9, 1.77], ["O", -0.01, 0.86, -1.79], ["O", -0.57, 1.7, 0.87], ["O", 0.49, -1.72, -0.87], ["O", 2.18, 1.17, -0.12], ["Zr", 1.91, -0.26, -1.77], ["Zr", -2.0, 0.19, 1.72], ["O", -2.33, -1.25, 0.12], ["Zr", 1.28, -2.51, 1.1], ["Zr", -1.36, 2.47, -1.13], ["O", 2.81, -1.31, 0.05], ["O", -2.88, 1.26, -0.07], ["Zr", 1.25, 2.84, 1.13], ["Zr", -1.35, -2.87, -1.14], ["O", 1.83, 1.31, 2.51], ["O", -1.92, -1.36, -2.53]], "+2": [["O", -0.04, -0.9, 1.77], ["O", 0.04, 0.89, -1.78], ["O", 0.52, -1.72, -0.87], ["O", -0.54, 1.72, 0.87], ["Zr", -1.96, 0.17, 1.68], ["Zr", 1.94, -0.21, -1.69], ["O", 2.41, 1.27, -0.17], ["O", -2.43, -1.3, 0.15], ["Zr", -1.32, 2.45, -1.11], ["Zr", 1.31, -2.47, 1.1], ["O", -2.86, 1.26, -0.07], ["O", 2.85, -1.29, 0.06], ["Zr", 1.29, 2.83, 1.11], ["Zr", -1.3, -2.85, -1.12], ["O", 1.87, 1.31, 2.48], ["O", -1.89, -1.34, -2.49]], "0": [["O", -0.8, -1.45, 1.22], ["O", 1.7, 0.96, -0.88], ["O", -1.37, 1.7, 0.22], ["O", 1.29, 1.14, 1.83], ["Zr", -2.47, -0.11, 0.86], ["Zr", 1.06, -0.57, -2.36], ["O", -0.7, 0.58, -2.55], ["Zr", 0.57, 2.64, 0.42], ["O", -0.09, -2.17, -1.68], ["Zr", 0.62, -2.71, 0.31], ["O", 2.29, -1.63, -0.69], ["Zr", 2.82, -0.1, 0.79], ["Zr", 0.15, -0.55, 3.02], ["O", 1.72, -1.62, 2.0], ["O", -1.57, 0.53, 2.7], ["Zr", -1.92, 2.11, -1.83]]}}}, "notes": {"on all the methods": ["Charges from +4 to 0 were calculated, in a supercell of 72 atoms whose images lie 9.6 Å apart. There, at one mean-value k-point, away from Γ, VASP relaxed 88 defect structures with PBEsol, and then, with r²SCAN, the best at each charge that the defect held. A relaxation stops, often at its first step in the second functional, once it is predicted to gain under 4 meV more in the first or 8 meV in the second (16 after its first step), and that gain is counted. One that runs out of steps may have up to 50 meV left. The size correction (after Kumagai and Oba) uses a static permittivity of 17 to 23 by axis. Of the structures in PBEsol, 52 began from random places, at charges of +4, +3, +2, +1 and 0. Where PBEsol left other forms near the best there, the lowest few were relaxed in r²SCAN too. Last, five in PBEsol began from the best structure of a nearby charge. That stage, with its finds carried to nearby charges, lowered the first supercell's own state by 0.52 eV at +4 and 0.07 eV at +3.", "Only its likeliest places and some random ones were calculated, so a lower one may have been missed.", "A guest that takes a host atom's site, and leaves that atom between the others, can count as this defect too, but the search often misses such forms. The values aren't compared with those of the two as separate defects, which may cost less.", "Only the nearest neighbours are listed, so longer bonds may be left out.", "Every value leaves out spin–orbit coupling, which in r²SCAN hardly changes the host's gap.", "The host was relaxed with its symmetry kept. On a coarser k-mesh that both codes took, VASP's gap with the supercell's PAW files differs from our DFT code's in HSE06 by +0.003 eV (+0.1%), and in DD-RSH-CAM by +0.014 eV (+0.2%).", "DD-RSH-CAM's share of exact exchange comes from the electronic permittivity in r²SCAN, and wasn't made self-consistent. Fitted to the screening in the random-phase approximation on r²SCAN's bands, its inverse range is 1.47 Å⁻¹.", "The search can still miss a lower structure. In 91 settled defects of a random sample, twelve further random starting structures at each charge that they held lowered the least energy at some Fermi level by over 0.1 eV in 11, in r²SCAN's first supercell. The median of those falls was 0.4 eV (17% of the gap), and the largest 1.9 eV. Counting unstable charges too, 27 of 424 states fell by over 0.1 eV. This record's values include no such further random structures.", "At a charge of +3, the stage with random starts replaced the search's earlier state, for a gain of under 0.5 eV. That earlier state didn't go on to any larger supercell or hybrid, where it could be the lower. ", "To scale any error here, 0.1 eV is 1.9% of this crystal's gap in HSE06. The tests and other runs of ours that the methods' notes cite mostly used earlier builds of the programs."], "on r²SCAN": ["Aligned by the mean electrostatic potential, HSE06's valence-band top lies 0.70 eV below r²SCAN's, and its conduction-band bottom 0.36 eV above r²SCAN's, whose gap is 4.15 eV with the supercell's settings. Unless it is said below, a deep level stays put while those edges move, so its depth changes by that edge's shift.", "With r²SCAN, VASP also relaxed the states that are stable or nearly so in a larger supercell, of 144 atoms whose images lie 12.5 Å apart, and corrected them likewise. That changed their energies by −0.07 eV at +4, −0.02 eV at +3, −0.02 eV at +2, +0.02 eV at +1 and 0.00 eV at 0. The results include those changes, while the structures and the relaxation that follows a capture are the first cell's. Any other charge takes the change of the nearest one that was repeated. Counting from the valence-band top, the first cell alone gave (+4/+3) at 0.41 eV; (+3/+2) at 0.55 eV; (+2/0) at 3.00 eV.", "The level (+2/0) takes more than one electron at once, but there the charge +1 lies 0.03 eV higher, so near that a negative U isn't shown.", "At a charge of +2, it has 4 O at 1.99 Å. At a charge of +3, with one unpaired electron and 54% of the atoms' spin on one Pd, it has 4 O at 1.99 Å. At a charge of +4, it has 6 O at 1.97 to 2.10 Å. At a charge of 0, it has 3 O at 2.06 to 2.19 Å.", "At a charge of 0 the defect can capture a hole from the valence-band top, which frees 2.98 eV. The atoms then move, by 10.9 amu^½ Å in mass-weighted distance, and give 1.38 eV to phonons, so the emission peaks at 1.60 eV. Of that relaxation, 0.31 eV is the correction for the cell's size, mostly for the ions' polarisation beyond it. The motion and its forces are only those within the cell. Any error in HSE06's gap passes into these energies. So this capture's relaxation probably includes a step from one well to another, which one pair of parabolas doesn't describe, and no phonon energy, Huang–Rhys factor, barrier or width is given. This capture is at the level (+1/0), 2.98 eV above the valence-band top and 2.23 eV below the conduction-band bottom. That isn't among the levels above, since the state at a charge of +1 misses being stable by 0.03 eV where it comes nearest. In that state, with one unpaired electron and 62% of the atoms' spin on one Pd, it has 4 O at 2.13 Å and 2 Zr at 2.55 Å. This isn't the light of a transition within Pd's own d or f shells, which wasn't calculated. The hole is taken from its band's edge, though by this method it first traps itself in this crystal, by 0.38 eV, which would lower the zero-phonon line by as much. In our tests of an earlier version of this method in GaN, emission peaks were 0.15 to 0.9 eV too low, or 4 to 26% of its gap.", "Where Pd has a partly filled d or f shell, its levels are less sure, since r²SCAN misplaces such a shell. No run was made at a negative charge, since the search stops where PBEsol shows no level of the defect's own for more electrons, so such a state isn't ruled out.", "With the Fermi level less than 1.06 eV above the valence-band top its energy is below zero, so it would form until it had pushed the Fermi level back.", "The size correction reaches 2.4 eV in the first supercell, so the energy at a charge of +4 and +3 is less sure. The level (+4/+3) lies inside r²SCAN's own valence band, and would leave the gap if it moved with that edge to HSE06's. The level (+3/+2) lies inside r²SCAN's own valence band, and would leave the gap if it moved with that edge to HSE06's. By this method, the last hole at a charge of +4 is bound hardly more deeply, if at all, than one that traps itself in the perfect crystal, which gains 0.38 eV with its self-interaction avoided. So it may belong or pass to the host, and that charge may not be stable. The charge +3 is stable by only 0.04 eV, which is within this method's error, so it may not be stable at all. HSE06 often makes so wide a gap too narrow, by a few tenths of an eV or, in the widest, by over 2 eV, so levels may lie further from one edge or both than is given, and one just inside the true gap may be missed. The edges' error also passes into the formation energies of charged states, and of those with a shallow or localised carrier.", "The chemical potentials rest on energies at 0 K in r²SCAN, by our DFT code, of the elements, the host and any competing phases, each relaxed within its symmetry and searched for lower magnetic states in small cells. Those phases were picked from lists of known and predicted crystals by earlier calculations and learned potentials' estimates, so one may have been missed. Unmeasured cells that seem to be only the host with a little of the guest weren't counted."], "on HSE06": ["Our DFT code then relaxed the perfect cell and five of the defect's structures in HSE06, on the same lattice. The perfect cell's atoms moved by up to 0.01 Å, which gained 0.04 eV, and the defect's structures were given the same moves beforehand. The valence-band top and the gap of 5.29 eV are HSE06's by our DFT code for the crystal's own cell, whose atoms were relaxed likewise, but on a k-mesh and with its symmetry kept. That widened the gap by 0.08 eV.", "At each structure's end our DFT code searched for a lower electronic state, with the net spin free. The atoms were held in that search, so it can miss a state that is lower only once they have moved. For the states that count it found none more than 0.03 eV lower.", "With r²SCAN, VASP also relaxed the states that are stable or nearly so in a larger supercell, of 144 atoms whose images lie 12.5 Å apart, and corrected them likewise. That changed their energies by −0.07 eV at +4, −0.02 eV at +3, −0.02 eV at +2, +0.02 eV at +1 and 0.00 eV at 0. HSE06 wasn't run in that cell, and its energies at those charges are given the same changes. Any other charge takes the change of the nearest one that was repeated.", "As the Fermi level rises through the gap, the defect's charge goes from +4 to +2, then +1, then 0. (+4/+2) lies 0.36 eV above the valence-band top and 4.92 eV below the conduction-band bottom. It takes more than one electron at once (negative U), and there the charge +3 lies 0.10 eV higher. (+2/+1) lies 3.09 eV above the valence-band top and 2.20 eV below the conduction-band bottom. (+1/0) lies 3.12 eV above the valence-band top and 2.17 eV below the conduction-band bottom. No negative state was found to be stable in the gap.", "Counting from the valence-band top, the study from r²SCAN's energies, in HSE06's gap of 5.21 eV on r²SCAN's structure, has (+4/+3) at 0.46 eV; (+3/+2) at 0.54 eV; (+2/0) at 3.01 eV.", "At a charge of +2, it has 4 O at 1.98 Å. At a charge of +1, with one unpaired electron and 62% of the atoms' spin on one Pd, it has 4 O at 2.13 Å and 2 Zr at 2.55 Å. At a charge of +4, it has 6 O at 1.95 to 2.07 Å. At a charge of 0, it has 4 O at 2.06 to 2.52 Å.", "The defect's own relaxation in HSE06 gained 0.06 eV at +4, 0.04 eV at +3, 0.02 eV at +2, 0.01 eV at +1 and 0.01 eV at 0.", "At a charge of +1 the defect can capture a hole from the valence-band top, which frees 3.09 eV. The atoms then move, by 1.8 amu^½ Å in mass-weighted distance, and give 1.34 eV to phonons, so the emission peaks at 1.74 eV. Of that relaxation, 0.36 eV is the correction for the cell's size, mostly for the ions' polarisation beyond it. The motion and its forces are only those within the cell. By the forces that set off that motion, the phonons' mean energy is 62 meV, and so the Huang–Rhys factor is 22. That makes the band 0.68 eV wide at half its height in the cold, and 0.74 eV at 300 K. The two states' parabolas cross 0.57 eV up, which is the classical barrier to capture without light. Any error in HSE06's gap passes into these energies. Stiff modes rule the phonons' mean energy, so the Huang–Rhys factor is a lower bound. This isn't the light of a transition within Pd's own d or f shells, which wasn't calculated. This hybrid's light, as it's calculated here, wasn't checked against measurement.", "Where Pd has a partly filled d or f shell, its levels are less sure, since its starting structures and spins come from semilocal functionals, and a hybrid too can misplace such a shell. No run was made at a negative charge, since the search stops where PBEsol shows no level of the defect's own for more electrons, so such a state isn't ruled out.", "The charge +1 is stable by only 0.02 eV, which is within this method's error, so it may not be stable at all. In the study in r²SCAN, the last hole at a charge of +4 is bound hardly more deeply, if at all, than one that traps itself in the perfect crystal, which gains 0.38 eV with its self-interaction avoided. So it may belong or pass to the host, and that charge may not be stable. HSE06 often makes so wide a gap too narrow, by a few tenths of an eV or, in the widest, by over 2 eV, so levels may lie further from one edge or both than is given, and one just inside the true gap may be missed."], "on DD-RSH-CAM": ["Our DFT code then relaxed the perfect cell and five of the defect's structures in DD-RSH-CAM, on the same lattice. The perfect cell's atoms moved by up to 0.06 Å, which gained 0.17 eV, and the defect's structures were given the same moves beforehand. The valence-band top and the gap of 6.33 eV are DD-RSH-CAM's by our DFT code for the crystal's own cell, whose atoms were relaxed likewise, but on a k-mesh and with its symmetry kept. That widened the gap by 0.17 eV. DD-RSH-CAM's share of exact exchange falls from 100% at short range to 21% at long range, which is the inverse of the crystal's electronic permittivity, and is half way between at 0.3 Å. Where a band edge is made of d levels whose shell isn't full, DD-RSH-CAM's gap can be far too wide: by 1 to 3 eV in the monoxides from MnO to NiO (Liu et al., 2020, J. Phys.: Condens. Matter 32, 015502). In our tests it is 0.7 eV too wide in TiO₂, whose shell is empty, and in LiCoO₂, whose cobalt has no moment, it is 6.5 eV where HSE06 gives 4.2.", "At each structure's end our DFT code searched for a lower electronic state, with the net spin free. The atoms were held in that search, so it can miss a state that is lower only once they have moved. For the states that count it found none more than 0.03 eV lower.", "With r²SCAN, VASP also relaxed the states that are stable or nearly so in a larger supercell, of 144 atoms whose images lie 12.5 Å apart, and corrected them likewise. That changed their energies by −0.07 eV at +4, −0.02 eV at +3, −0.02 eV at +2, +0.02 eV at +1 and 0.00 eV at 0. DD-RSH-CAM wasn't run in that cell, and its energies at those charges are given the same changes. Any other charge takes the change of the nearest one that was repeated.", "As the Fermi level rises through the gap, the defect's charge goes from +4 to +2, then +1, then 0. (+4/+2) lies 0.89 eV above the valence-band top and 5.44 eV below the conduction-band bottom. It takes more than one electron at once, but there the charge +3 lies 0.07 eV higher, so near that a negative U isn't shown. (+2/+1) lies 3.61 eV above the valence-band top and 2.72 eV below the conduction-band bottom. (+1/0) lies 4.00 eV above the valence-band top and 2.32 eV below the conduction-band bottom. No negative state was found to be stable in the gap.", "Counting from the valence-band top, the study from r²SCAN's energies, in HSE06's gap of 5.2 eV, has (+4/+3) at 0.46 eV; (+3/+2) at 0.54 eV; (+2/0) at 3.01 eV. That puts (+4/+3) 4.75 eV, (+3/+2) 4.67 eV and (+2/0) 2.20 eV below HSE06's conduction-band bottom.", "At a charge of +2, it has 4 O at 1.97 Å. At a charge of +1, with one unpaired electron and 64% of the atoms' spin on one Pd, it has 4 O at 2.10 to 2.13 Å and 2 Zr at 2.54 Å. At a charge of +4, it has 6 O at 1.95 to 2.05 Å. At a charge of 0, it has 4 O at 2.08 to 2.51 Å.", "The defect's own relaxation in DD-RSH-CAM gained 0.26 eV at +4, 0.18 eV at +3, 0.11 eV at +2, 0.05 eV at +1 and 0.04 eV at 0.", "At a charge of +1 the defect can capture a hole from the valence-band top, which frees 3.61 eV. The atoms then move, by 1.8 amu^½ Å in mass-weighted distance, and give 1.42 eV to phonons, so the emission peaks at 2.19 eV. Of that relaxation, 0.35 eV is the correction for the cell's size, mostly for the ions' polarisation beyond it. The motion and its forces are only those within the cell. By the forces that set off that motion, the phonons' mean energy is 64 meV, and so the Huang–Rhys factor is 22. That makes the band 0.71 eV wide at half its height in the cold, and 0.77 eV at 300 K. The two states' parabolas cross 0.84 eV up, which is the classical barrier to capture without light. Any error in DD-RSH-CAM's gap passes into these energies. Stiff modes rule the phonons' mean energy, so the Huang–Rhys factor is a lower bound. This isn't the light of a transition within Pd's own d or f shells, which wasn't calculated. This hybrid's light, as it's calculated here, wasn't checked against measurement.", "Where Pd has a partly filled d or f shell, its levels are less sure, since its starting structures and spins come from semilocal functionals, and a hybrid too can misplace such a shell. No run was made at a negative charge, since the search stops where PBEsol shows no level of the defect's own for more electrons, so such a state isn't ruled out.", "In the study in r²SCAN, the last hole at a charge of +4 is bound hardly more deeply, if at all, than one that traps itself in the perfect crystal, which gains 0.38 eV with its self-interaction avoided. So it may belong or pass to the host, and that charge may not be stable.", "No charge more positive than +4 was calculated, though it may reach one, so a level may be missing, and the formation energy too high."]}, "run_times": ["HSE06 single point, with a search for lower states, in our DFT code (72 atoms): 295 s on 8 vCPUs (AMD EPYC).", "HSE06 relaxation, with a search for lower states, in our DFT code (72 atoms): 188 s on 8 vCPUs (AMD EPYC).", "HSE06 band edges of the host in our DFT code (12 atoms): 12 s on 16 vCPUs (AMD EPYC).", "HSE06 relaxation of the host's own cell in our DFT code (12 atoms): 41 s on 8 vCPUs (AMD EPYC).", "HSE06 band edges of the host in our DFT code (12 atoms): 31 s on 8 vCPUs (Intel Xeon).", "HSE06 relaxation, with a search for lower states, in our DFT code, 5 runs (73 atoms): 16 to 21 s each on one H200.", "DD-RSH-CAM single point, with a search for lower states, in our DFT code (72 atoms): 439 s on 8 vCPUs (AMD EPYC).", "DD-RSH-CAM relaxation, with a search for lower states, in our DFT code (72 atoms): 479 s on 8 vCPUs (AMD EPYC).", "DD-RSH-CAM band edges of the host in our DFT code (12 atoms): 20 s on 16 vCPUs (AMD EPYC).", "DD-RSH-CAM relaxation of the host's own cell in our DFT code (12 atoms): 230 s on 8 vCPUs (Intel Xeon).", "DD-RSH-CAM band edges of the host in our DFT code (12 atoms): 51 s on 8 vCPUs (AMD EPYC).", "DD-RSH-CAM relaxation, with a search for lower states, in our DFT code, 5 runs (73 atoms): 26 to 42 s each on one H200.", "HSE06 single point, with a search for lower states, in our DFT code (73 atoms): 10 s on one H200.", "DD-RSH-CAM single point, with a search for lower states, in our DFT code (73 atoms): 13 s on one H200.", "HSE06 single point of a reference in our DFT code (1 atoms): 21 s on 8 vCPUs (AMD EPYC).", "r²SCAN single point, with a search for lower states, in our DFT code, 5 runs (72 to 73 atoms): 36 to 50 s each on 8 vCPUs (AMD EPYC).", "r²SCAN single point of a reference in our DFT code (1 atoms): 3 s on 8 vCPUs (AMD EPYC).", "G₀W₀ of the host in our DFT code (12 atoms): 22 s on 16 vCPUs (AMD EPYC).", "G₀W₀ of a doped supercell in our DFT code, 3 runs (73 atoms): 44 to 54 s each on 16 vCPUs (AMD EPYC)."]}